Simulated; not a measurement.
{"formula": "Cd2SnO4", "space_group": "Pbam", "property": "the band gap in the modified Becke–Johnson potential, a semilocal stand-in for a hybrid", "method": {"name": "the mBJ potential, starting from the crystal as relaxed in r²SCAN", "program": "VASP 6.6.1", "run_in": "mBJ", "in_general": "Tran and Blaha's potential (2009) is made for gaps. It is self-consistent on the ground state's structure and magnetic order, without spin–orbit coupling. In our tests against measured gaps, it erred by 0.2 eV without bias for 29 common s–p semiconductors, where r²SCAN was 0.55 too low. mBJ averaged 0.7 too low for wide-gap insulators, 0.4 for empty d shells and 1.3 for copper(I). Open d shells can be far off. VASP gives the potential and its levels, and our own scripts find the band edges.", "caveats": ["The authors of mBJ fitted its two parameters to the measured band gaps of 23 solids, and this crystal may have been among them."]}, "structure": {"cell": {"a": 5.586, "b": 9.935, "c": 3.2}, "sites": [["Cd", "4g", 0.06, 0.3233, 0], ["Sn", "2b", 0, 0, 0.5], ["O", "4g", 0.2343, 0.0408, 0], ["O", "4h", 0.1361, 0.8082, 0.5]], "relaxed_in": "r²SCAN", "starting_structure": "a measured one from the Crystallography Open Database"}, "values": {"band_gap_in_mBJ_in_eV": 2.52, "excess_of_the_least_direct_gap_over_the_band_gap_in_mBJ_in_eV": 0.02}, "notes_on_the_results": {"notes": ["Band gap in mBJ, by VASP, on the structure that r²SCAN gave: 2.52 eV, indirect, from the zone-boundary point k = (0, 0, 0.5) to Γ. The least direct gap is 2.54 eV, at Γ. Here k is in the reciprocal axes of the conventional cell.", "The potential's strength c, which follows from the cell's mean of |∇ρ|/ρ, is 1.41. Becke and Johnson's own potential has c = 1.", "Band gap in r²SCAN itself, by our DFT code in the ground state: 1.13 eV, indirect, from the zone-boundary point k = (0, 0, 0.5) to Γ."]}, "run_times": {"this_calculation": ["VASP, mBJ ground state and band-edge search (14 atoms, 60 k-points): 2.7 min on 16 vCPUs (AMD EPYC)."]}}